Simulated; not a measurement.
{"formula": "BaCuRuO5", "space_group": "C2/c", "property": "altermagnetism and spin splitting", "method": {"name": "r²SCAN+U (U = 3 eV on Cu)", "program": "dft", "known_error": "Its classing of a given order agreed with a second analysis for all 137 antiferromagnets in our tests, so it is as sure as the calculated order and structure."}, "notes": ["These values belong to the calculated collinear order, which may well not be the real one, and another order would have others.", "In the calculated order, spins are opposed in all of the Cu–Ru pairs at 3.48 Å and in none of the Ru–Ru pairs at 3.65 Å. The real crystal's pattern can be another.", "The remaining notes are on the crystal's structure and ground state.", "r²SCAN+U can choose the wrong magnetic order, or give one to a crystal that really has none."], "caution": "The crystal's structure or ground state is in some doubt; see the notes after the results.", "values": {"is_altermagnet": false, "largest_spin_moment_within_a_sphere_μB": 0.86, "best_other_order_less_best_altermagnet_meV_per_magnetic_atom": -34}, "structure": {"cell": {"a": 6.476, "b": 9.521, "c": 7.297, "beta": 107.35}, "sites": [["Ba", "4e", 0, 0.3382, 0.25], ["Cu", "4e", 0, 0.6882, 0.25], ["Ru", "4a", 0, 0, 0], ["O", "4e", 0, 0.0586, 0.25], ["O", "8f", 0.0811, 0.1857, 0.5868], ["O", "8f", 0.2035, 0.4426, 0.9382]], "relaxed_in": "r²SCAN+U (U = 3 eV on Cu)", "starting_structure": "a calculated one from the Alexandria database"}, "ground_state": {"method": "r²SCAN+U", "program": "dft", "energy_above_hull_meV_per_atom": 120, "magnetic_order": "antiferromagnetic", "kind_of_order_is_decided_in_this_method": false}, "notes_on_the_results": {"notes": ["It isn't an altermagnet, since a translation takes one spin's atoms to the other's, which makes the two spins' bands the same at every k-point. Of the orders that were searched, the best altermagnet lies 34 meV per Cu or Ru atom higher. That compares the best order of each sort on the structure and k-points of the search's rougher runs, and so leaves out what each gains by relaxing.", "The remaining notes are on the crystal's structure and ground state.", "The magnetic order is undecided, since the lowest states are too close to rank with confidence.", "The crystal comes out as a metal with its U, which suits insulators: a U favours moments, and an order of charges or orbitals that would open a gap can be missed.", "The ground state leaves out spin–orbit coupling, which is strong on Ru, and can change or remove the moments, and with them the order and any gap."]}}